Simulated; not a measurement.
{"formula": "Ca2CuAs2", "space_group": "C2/m", "property": "relaxed structure and formation energy", "method": {"name": "r²SCAN", "program": "dft", "known_error": "On compounds other than oxides and halides in our tests, it missed measured formation enthalpies by 0.06 eV per atom and volumes by 1.6% on average. Its competing phases and elements may have used any of our builds. Put on one zero, their energies agreed within 0.13 meV per atom in nine of ten, but about one magnetic run in fifty ended in another state."}, "notes": ["A learned potential took the relaxation's first steps, and DFT finished it. No distortion of lower symmetry was looked for, except any that an order of spins or orbitals brings, so the crystal may be unstable against one.", "The hull is built from a list of measured and predicted phases of these elements, in the same method. Most of those were relaxed by a learned potential and then loosely by DFT, which in a few left the potential's cell as it was.", "In our tests the cohesive energies of 22 transition metals missed by 0.4 eV per atom on average, and a compound carries its elements' errors in proportion.", "The states at the Fermi level are averaged over about 0.1 eV.", "A label such as Ca1 counts that element's sites, in the structure's order.", "The formation energy is relative to fcc Ca, fcc Cu and black As (not its usual form).", "Our list of phases has no other structure of this formula, so none was compared."], "values": {"formation_energy_eV_per_atom": -0.996, "energy_above_hull_meV_per_atom": 87, "cohesive_energy_eV_per_atom": 3.76, "band_gap_eV": 0.0, "states_at_fermi_level_per_eV_per_atom": 0.07, "unenhanced_sommerfeld_coefficient_mJ_per_K2_per_mol_of_atoms": 0.16, "density_g_per_cm3": 4.41, "volume_Å3_per_atom": 22.09, "magnetic_order": "none", "dimensions_of_bonding": 3, "is_polar": false, "nearest_neighbours_Å": {"Cu–As": 2.35, "Ca–As": 2.97}, "neighbours": {"Ca1": "6 As at 2.97 to 3.32 Å, 2 Cu at 3.17 Å and 1 Ca at 3.19 Å [CaAs₆ trigonal prism]", "Ca2": "7 As at 3.01 to 3.26 Å and 4 Cu (1 at 3.14, 2 at 3.16 and 1 at 3.19 Å)", "Cu": "3 As (2 at 2.35 and 1 at 2.36 Å) [CuAs₃ trigonal plane]", "As1": "2 Cu at 2.35 Å, 1 As at 2.50 Å and 6 Ca at 3.09 to 3.26 Å", "As2": "1 Cu at 2.36 Å and 7 Ca at 2.97 to 3.32 Å"}, "lowest_mixture_of_other_formulas": [{"formula": "CaCuAs", "space_group": "P6_3/mmc", "share_of_atoms": 0.6, "formation_energy_eV_per_atom": -0.946, "structure_is_from": "the Materials Project"}, {"formula": "CaAs", "space_group": "P-62m", "share_of_atoms": 0.4, "formation_energy_eV_per_atom": -1.288, "structure_is_from": "the Materials Project"}], "energy_above_that_mixture_meV_per_atom": 87}, "structure": {"cell": {"a": 10.995, "b": 4.134, "c": 10.449, "beta": 111.52}, "sites": [["Ca", "4i", 0.0875, 0, 0.4072], ["Ca", "4i", 0.3065, 0, 0.8518], ["Cu", "4i", 0.4206, 0, 0.1803], ["As", "4i", 0.0506, 0, 0.9107], ["As", "4i", 0.3378, 0, 0.3593]], "relaxed_in": "r²SCAN", "before_relaxation": {"source": "a calculated one from the Alexandria database", "space_group": "C2/m", "cell": {"a": 11.095, "b": 4.163, "c": 10.533, "beta": 111.78}, "sites": [["Ca", "4i", 0.088, 0, 0.4066], ["Ca", "4i", 0.3068, 0, 0.8519], ["Cu", "4i", 0.4197, 0, 0.1816], ["As", "4i", 0.0511, 0, 0.9109], ["As", "4i", 0.3378, 0, 0.3609]]}}, "notes_on_the_results": {"notes": ["Through its 6 As, Ca1 shares faces with 2 Ca, edges with 9 Ca and 2 Cu, and corners with 10 Ca (Ca–As–Ca 136 to 163°) and 3 Cu. Through its 7 As, Ca2 shares faces with 4 Ca, edges with 7 Ca and 4 Cu, and corners with 10 Ca and 4 Cu. Through its 3 As, Cu shares edges with 6 Ca, and corners with 7 Ca and 2 Cu (Cu–As–Cu 124°).", "No moments survive from a start with parallel spins.", "It has no gap, as the valence and conduction bands overlap, by at least 0.24 eV."]}, "run_times": {"relaxation_and_ground_state": ["The learned potential PET-MAD, first guess at the structure, which DFT may not use (10 atoms): 13 s on 4 vCPUs (Intel Xeon).", "r²SCAN single point, 2 runs (10 atoms): 9 s (48 k-points, spin-polarised) and 16 s (180 k-points, light settings) on 4 vCPUs (Intel Xeon).", "r²SCAN single point, 2 runs (10 atoms): 9 s (384 k-points) and 15 s (180 k-points, spin-polarised, light settings) on 16 vCPUs.", "r²SCAN relaxation (10 atoms, 180 k-points, 5 steps): 12 s on 16 vCPUs (Intel Xeon).", "r²SCAN single point with band energies (10 atoms, 200 k-points, bands at 283 k-points): 46 s on 16 vCPUs (Intel Xeon).", "r²SCAN single point with band energies, 2 runs (10 atoms, 200 k-points): 23 s (bands at 15 k-points) and 25 s (bands at 28 k-points) on 4 vCPUs (Intel Xeon).", "Together these used 28 vCPU-minutes."]}}